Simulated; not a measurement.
{"formula": "LaYMg6", "space_group": "P-6m2", "property": "optical response and colour of a metal", "method": {"name": "r²SCAN", "program": "dft", "known_error": "In our tests on 21 metals, its reflectance near 633 nm missed the measured one by 4 percentage points in the median, but by 19 to 28 in copper, TiN and AuAl₂, and in an earlier test by 38 in VN."}, "notes": ["The spectrum is that of independent particles, without local fields or spin–orbit coupling. The free electrons' damping isn't calculated, but taken as 0.1 eV. The transitions between bands are smeared by 0.1 eV, and their lifetimes, which would smooth peaks and dips, are left out.", "A reflectance is a flat surface's at normal incidence, and the colour is that of its mirror reflection in daylight. They and ε are means over polarisations. The film is free-standing and has that mean ε, and the sunlight is AM1.5G. The sphere is far smaller than the wavelength, and a value for a range is a mean over photon energy.", "r²SCAN misplaces the f levels of La, so the transitions from or to them are unreliable.", "The lowest plasmon is taken as the first energy at which ε₁ rises through zero with an ε₂ under 2, or under 5 if that zero is sharp. The strongest peak of energy loss can lie far higher. Over 8 eV ε₁ often grazes zero, so the plasmon can be many eV wide, and another zero could have counted. Its energy hasn't been tested against measurement."], "caution": "The crystal's structure or ground state is in some doubt; see the notes after the results.", "values": {"unscreened_plasma_energy_of_free_electrons_eV": 2.65, "least_unscreened_plasma_energy_over_polarisations_eV": 2.56, "polarisation_of_plasmon_and_onset": "none, as they are those of the mean ε", "lowest_plasmon_eV": 11.1, "interband_onset_eV": null, "reflectance_percent": {"450 nm": 58, "550 nm": 66, "633 nm": 65, "650 nm": 65}, "permittivity_at_633_nm": {"ε1": -11, "ε2": 20}, "interband_ε2": {"0.5 eV": 94, "0.75 eV": 56, "1 eV": 31, "1.25 eV": 26, "1.5 eV": 26, "2 eV": 19, "3 eV": 8.0, "5 eV": 5.4}, "plasmonic_quality_−ε1/ε2_at_633_nm": 0.53, "colour_CIELAB": {"L*": 85, "a*": -4, "b*": 6, "C*": 7}, "sunlight_absorbed_by_an_opaque_piece_percent": 35, "daylight_through_a_10_nm_film_percent": 27, "width_of_hyperbolic_range_eV": 0.0, "absorption_of_a_small_sphere_in_water_um2_per_um3": {"400 to 700 nm": 23, "700 to 1350 nm": 5.3}, "mean_interband_ε2_from_800_to_2500_nm": 42}, "structure": {"cell": {"a": 6.81, "c": 5.227}, "sites": [["La", "1a", 0, 0, 0], ["Y", "1d", "1/3", "2/3", 0.5], ["Mg", "3j", 0.5042, 0.4958, 0], ["Mg", "3k", 0.8253, 0.1747, 0.5]], "relaxed_in": "r²SCAN", "starting_structure": "a calculated one from the Materials Project"}, "ground_state": {"method": "r²SCAN", "program": "dft", "energy_above_hull_meV_per_atom": 40, "magnetic_order": "none"}, "notes_on_the_results": {"notes": ["The free electrons' plasma energy is 2.65 eV (2.7 across c and 2.6 along c). With the transitions between bands, the lowest plasmon lies at 11.10 eV, where the mean ε₁ rises through zero and ε₂, with the free electrons' part, is 0.17.", "Up to 8 eV, the mean ε₂ of the transitions between bands has a local peak of 7.1 at 4.3 eV. It is already over 1 at 0.3 eV, the lowest energy that is looked at, so no onset is given. A clear window, in which it stays under 1 just above the plasmon, is looked for only where the plasmon lies under 5 eV.", "At 633 nm, depending on the polarisation, it reflects 63% across c and 70% along c, a contrast of 7 points.", "Between 0.5 and 5 eV, a small sphere of it in water absorbs with its most prominent peak at 3.80 eV, where its cross-section for each volume is 71 μm² per μm³ and ε is −2.9 + 5.2i for the polarisation that absorbs most. By 5 eV that cross-section has risen further, to 94. The sphere's plasmon needs ε₁ near −3.5 and a small ε₂.", "From 1.11 eV to 1.58 eV, ε₁ is negative for one polarisation and positive for another. But to count as hyperbolic it has to be larger in size than ε₂ in both, and no such range is 0.05 eV wide. Within that stretch it comes nearest at 1.48 eV, where ε is −7.0 + 23i across c and 3.6 + 32i along c.", "The remaining notes are on the crystal's structure and ground state.", "The crystal's relaxation began in space group Amm2 with 8 atoms in the primitive cell, and ended within 0.03 Å of the higher symmetry of space group P-6m2.", "Another structure of this formula, one from the Materials Project in space group R-3m, lies 36 meV per atom below the crystal."]}, "run_times": {"this_property": ["r²SCAN single point with independent-particle optics (8 atoms, 300 k-points, 117 bands, k·p interpolation between the k-points): 2.3 min on 4 vCPUs (Intel Xeon)."]}}